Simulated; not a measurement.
{"formula": "Rb2SeBr2Cl4", "space_group": "I4/mmm", "property": "electric field gradients and quadrupole couplings", "method": {"name": "r²SCAN+rVV10", "program": "dft", "known_error": "In our tests on 74 crystals, 83 quadrupole couplings of various elements lay typically 10% from the measured ones, and within 25% four times in five, though small ones can be far off."}, "notes": ["The gradients are for atoms at rest. Vzz is the tensor's principal value of largest size. A coupling is the size of eQVzz/h, for the isotope's tabulated quadrupole moment Q (Stone, IAEA, INDC(NDS)-0833, 2021).", "The remaining notes are on the crystal's structure and ground state.", "The gap of a halide in r²SCAN+rVV10 is typically 25 to 35% too narrow, by our tests."], "structure": {"cell": {"a": 7.175, "c": 10.055}, "sites": [["Rb", "4d", 0, 0.5, 0.25], ["Se", "2a", 0, 0, 0], ["Br", "4e", 0, 0, 0.2558], ["Cl", "8h", 0.2381, 0.2381, 0]], "relaxed_in": "r²SCAN+rVV10", "starting_structure": "a calculated one from the Alexandria database"}, "values": {"sites": {"Rb": {"Vzz_1e21_V_per_m2": 0.5, "asymmetry": 0.0, "isotope": "87Rb", "quadrupole_coupling_size_MHz": 1.62, "highest_NQR_line_MHz": 0.81}, "Se": {"Vzz_1e21_V_per_m2": -8.24, "asymmetry": 0.0}, "Br": {"Vzz_1e21_V_per_m2": 46.7, "asymmetry": 0.0, "isotope": "79Br", "quadrupole_coupling_size_MHz": 348, "highest_NQR_line_MHz": 174}, "Cl": {"Vzz_1e21_V_per_m2": 21.1, "asymmetry": 0.03, "Vzz_axis": "at right angles to c (towards a neighbouring Se)", "isotope": "35Cl", "quadrupole_coupling_size_MHz": 41.8, "highest_NQR_line_MHz": 20.9}}}, "ground_state": {"method": "r²SCAN+rVV10", "program": "dft", "energy_above_hull_meV_per_atom": 4, "magnetic_order": "none"}, "notes_on_the_results": {"notes": ["Among the atoms of Cl, Vzz lies along 2 different directions.", "By Löwdin's projections, Cl's p orbital along the axis of Vzz holds 1.54 electrons, and the two across it 1.95 each on average. These counts move charge from anions to cations, so they compare only between sites with like neighbours, and to about 0.03 electron. In our tests such counts followed large changes of a gradient, but not always those of about 10%."]}, "run_times": {"this_property": ["r²SCAN+rVV10 single point with electric field gradients (9 atoms, 144 k-points): 15 s on 4 vCPUs (Intel Xeon).", "r²SCAN+rVV10 single point (9 atoms, 144 k-points): 19 s on 4 vCPUs (Intel Xeon).", "Together these used 2.3 vCPU-minutes."]}}